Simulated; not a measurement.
{"material": "amorphous SiO₂/largely crystalline HfO₂ with an oxide layer of 75% Lu and 25% Ge", "family": "dipole layers between amorphous silica and largely crystalline hafnia", "design": {"dopant": "Ge", "codopant": "Lu", "share": 75}, "added_cations_1e14_per_cm2": {"Ge": 1.81, "Lu": 5.44}, "method": "Learned potentials made this structure. NEP89 quenched the two films, and PET-MAD relaxed them, and then, with every mass set to 25 u, melted the middle of the stack at 5000 K, held it at 3200 K for 4.5 ps, cooled it to 1400 K in 9 ps and then to 100 K, and relaxed it. r²SCAN at 500 eV (PAW, Γ point, dipole correction) then relaxed it for up to 12 steps, towards 0.12 eV/Å. Atoms tagged 0 stayed where the potentials put them, and those tagged 2 moved as one body. The undoped stacks' and crystalline oxides' values were calculated beforehand in the DFT code, with the same PAW files. A threshold shift is the vacuum step of a blank, which is the same stack with a layer of HfO₂, less this stack's.", "check_against_measurements": "This method missed its check: for six elements, differences between mean shifts were 0.32 V off, where 0.25 was allowed and predicting no change gives 0.44. That supports a large change's direction, and not its size. The other quantities are unchecked. No measured shift was compared for Ge. No measured shift was compared for Lu.", "limits": "There is no silicon channel, gate metal or fixed charge, and the layer was put at the interface by hand. The potentials have no explicit long-range electrostatics. PET-MAD's energies favour large dipoles more than r²SCAN's do, so it probably exaggerates differences between layers. The slab's free faces can set its gap. The melt's height is fixed by an assumed volume for each oxide, which the added thickness mostly repeats.", "note": "This is one small glass. Its step scatters from glass to glass by 0.6 to 1.2 V, depending on the layer, so only the mean of many is a prediction. A state's shares are as the DFT code divides it among the atoms, and another division would give other shares.", "zero_of_the_shifts": "The blank only adds HfO₂ to HfO₂, which should shift nothing, yet its vacuum step lies 0.26 ± 0.05 V from that of the stack with no layer, for an unknown cause. So the zero of these shifts is unsure by about that much, and those from the blank were mostly more negative than the measured ones. This layer's mean shift is negative from the blank and positive from the stack with no layer, so the calculation doesn't show which way it moves a threshold.", "threshold_shift_of_all_cells_V": {"mean": -0.256, "standard_error": 0.082, "cells": 127, "mean_from_the_stack_with_no_layer": 0.015}, "r2SCAN": {"vacuum_step_hafnia_less_silica_eV": -1.734, "slab_gap_eV": 3.96, "highest_filled_state_shares": {"O": 0.95, "Si": 0.0, "Hf": 0.04, "Lu": 0.01, "Ge": 0.0}, "lowest_empty_state_shares": {"O": 0.43, "Si": 0.0, "Hf": 0.57, "Lu": 0.01, "Ge": 0.0}, "threshold_shift_V": 0.718, "largest_force_left_eV_per_angstrom": 0.092, "dopants": {"Ge": {"effective_coordination_number": 3.96, "oxygen_bond_angstrom": 1.754, "share_of_its_oxygens_on_Si": 0.14, "share_of_its_oxygens_on_Hf": 0.71}, "Lu": {"effective_coordination_number": 5.2, "oxygen_bond_angstrom": 2.224, "share_of_its_oxygens_on_Si": 0.41, "share_of_its_oxygens_on_Hf": 0.62}}, "Si_O_Si_bridges": 43, "oxygens_on_one_Si": 10, "O_O_bonds": 0}, "structure_from_the_learned_potentials": {"cell_angstrom": [10.5, 10.5, 29.0], "elements": "O Si O O O Si Si Si Si O O Si O O O O Si O O O O O O Si O Si O O O O O Si O O O O Si O O Si O O Si O Si Si O O O Si Si Si Si O Si Si O Si O O O Si Si O O O O O O O O O O Hf O O O Hf Hf Hf O O O Hf O O O O Hf Hf Hf Hf O Hf Hf O O O O O Hf Hf O O O Hf Hf Hf O O O O O O O Hf O O O O O O O Hf O O Hf Hf Hf O O Hf O O O O Hf O O O O O O Hf Lu Lu Lu O O O O O O Lu O O Lu Lu Ge O Ge O O O O", "tags": "100111011111110000011000110101110111101010111000010100011101000001110001222211122121211111112122112221212221222211121112211212122111221122112212111111111111111111111", "positions_angstrom": [[4.731, 9.62, 12.29], [4.524, 10.298, 5.829], [1.972, 4.996, 6.375], [3.236, 0.012, 9.768], [3.595, 4.439, 13.304], [4.489, 4.962, 12.01], [3.104, 3.962, 6.945], [10.048, 6.775, 12.197], [5.795, 9.556, 11.087], [1.152, 8.995, 9.691], [0.342, 2.772, 12.539], [1.87, 10.125, 10.57], [1.942, 3.446, 10.438], [7.538, 2.245, 9.284], [4.598, 0.019, 7.467], [3.506, 0.895, 5.166], [0.924, 6.164, 6.84], [7.426, 4.479, 6.222], [9.435, 8.549, 8.539], [0.644, 7.324, 13.199], [6.265, 0.561, 10.784], [1.912, 10.171, 6.771], [0.801, 6.593, 8.409], [9.848, 1.529, 6.173], [10.271, 5.188, 11.976], [7.757, 8.498, 13.03], [3.828, 8.836, 5.605], [8.21, 1.899, 11.807], [4.62, 3.964, 6.278], [6.05, 2.967, 13.069], [3.249, 5.734, 11.082], [0.133, 7.805, 9.313], [3.237, 8.404, 8.123], [2.822, 1.85, 12.415], [3.54, 7.89, 13.851], [9.189, 8.738, 15.904], [1.561, 2.288, 11.553], [7.57, 10.186, 7.422], [8.467, 3.989, 13.377], [2.565, 8.672, 6.649], [8.83, 0.116, 17.922], [9.697, 3.078, 6.58], [7.418, 3.236, 12.309], [7.067, 8.705, 11.597], [3.342, 9.328, 13.093], [2.15, 1.126, 6.049], [9.974, 0.565, 7.486], [9.91, 5.659, 6.456], [6.497, 2.114, 6.809], [3.207, 4.385, 10.039], [7.138, 0.727, 6.239], [7.722, 1.164, 10.452], [8.919, 4.444, 6.928], [8.658, 4.427, 8.546], [4.135, 9.626, 8.752], [7.379, 3.85, 9.371], [5.285, 8.954, 9.672], [10.126, 4.077, 13.14], [6.092, 4.233, 8.424], [1.009, 0.979, 10.738], [2.488, 2.455, 6.945], [8.942, 10.105, 8.304], [6.124, 3.7, 6.881], [1.508, 7.546, 6.166], [8.492, 1.073, 5.394], [7.355, 4.209, 10.953], [8.734, 0.077, 9.844], [9.982, 7.316, 10.695], [3.309, 4.565, 8.41], [6.03, 0.002, 5.293], [0.724, 1.404, 5.316], [4.59, 3.841, 10.784], [3.619, 2.729, 22.016], [5.369, 3.845, 22.298], [0.122, 5.256, 21.816], [5.362, 5.216, 23.766], [1.668, 6.604, 19.771], [7.262, 3.115, 19.365], [7.246, 6.43, 17.624], [7.122, 1.262, 23.407], [7.12, 0.006, 21.825], [5.35, 9.978, 20.134], [1.868, 10.466, 23.779], [1.889, 2.844, 18.424], [7.117, 7.98, 22.008], [8.369, 1.484, 19.959], [1.85, 9.251, 20.134], [8.943, 1.168, 15.365], [2.182, 8.235, 18.419], [4.206, 1.185, 20.063], [10.414, 5.363, 19.664], [5.008, 1.898, 16.874], [3.608, 5.256, 21.816], [4.192, 5.338, 16.698], [8.873, 3.844, 22.3], [8.866, 5.219, 23.767], [1.774, 4.102, 20.156], [9.127, 6.539, 18.608], [8.875, 10.467, 23.777], [5.37, 10.467, 23.78], [5.367, 9.097, 22.308], [3.267, 5.482, 19.767], [3.616, 0.005, 21.823], [3.502, 1.297, 18.159], [0.122, 2.729, 22.018], [3.613, 6.507, 23.401], [1.87, 3.847, 22.304], [9.484, 8.589, 17.843], [0.121, 0.007, 21.82], [0.116, 7.981, 22.011], [5.373, 2.409, 23.827], [1.862, 7.66, 23.831], [8.216, 2.937, 17.519], [6.415, 4.906, 18.516], [6.124, 1.407, 18.555], [3.621, 1.26, 23.407], [5.581, 0.458, 15.783], [9.055, 9.25, 20.05], [7.334, 8.417, 18.109], [1.872, 2.409, 23.834], [5.367, 7.657, 23.829], [5.096, 3.692, 15.914], [5.266, 3.013, 20.264], [7.114, 6.51, 23.396], [3.069, 1.974, 15.861], [7.112, 5.255, 21.812], [2.13, 0.206, 16.171], [8.868, 9.097, 22.304], [0.122, 1.258, 23.407], [0.479, 1.752, 17.402], [8.793, 9.705, 13.321], [7.33, 10.324, 19.521], [7.124, 2.73, 22.013], [8.863, 7.659, 23.828], [3.27, 9.158, 16.874], [0.498, 4.397, 17.985], [1.865, 9.097, 22.304], [3.615, 7.98, 22.017], [3.837, 6.758, 18.331], [0.676, 7.362, 17.398], [1.866, 5.217, 23.778], [8.871, 2.41, 23.834], [8.923, 4.1, 20.162], [0.115, 6.511, 23.401], [0.232, 0.314, 19.724], [4.13, 2.403, 13.868], [4.972, 8.929, 15.439], [6.701, 8.175, 14.212], [0.766, 10.316, 14.843], [2.527, 5.763, 15.805], [0.841, 9.771, 17.836], [5.689, 6.617, 16.119], [3.477, 4.129, 18.221], [2.28, 6.133, 13.727], [2.156, 9.463, 12.028], [8.355, 5.871, 16.049], [0.017, 5.633, 16.321], [6.986, 5.966, 14.279], [9.195, 1.608, 17.037], [3.417, 10.32, 14.395], [9.552, 10.081, 14.848], [0.366, 4.663, 14.45], [8.551, 7.032, 12.931], [5.692, 5.804, 12.613], [1.985, 1.6, 19.976]]}, "structure_after_r2SCAN": {"cell_angstrom": [10.5, 10.5, 29.0], "elements": "O Si O O O Si Si Si Si O O Si O O O O Si O O O O O O Si O Si O O O O O Si O O O O Si O O Si O O Si O Si Si O O O Si Si Si Si O Si Si O Si O O O Si Si O O O O O O O O O O Hf O O O Hf Hf Hf O O O Hf O O O O Hf Hf Hf Hf O Hf Hf O O O O O Hf Hf O O O Hf Hf Hf O O O O O O O Hf O O O O O O O Hf O O Hf Hf Hf O O Hf O O O O Hf O O O O O O Hf Lu Lu Lu O O O O O O Lu O O Lu Lu Ge O Ge O O O O", "tags": "100111011111110000011000110101110111101010111000010100011101000001110001222211122121211111112122112221212221222211121112211212122111221122112212111111111111111111111", "positions_angstrom": [[4.801, 9.5, 12.224], [4.524, 10.298, 5.829], [1.972, 4.996, 6.375], [3.269, 0.007, 9.782], [3.675, 4.274, 13.275], [4.568, 4.805, 11.999], [3.104, 3.962, 6.945], [10.104, 6.674, 12.119], [5.857, 9.482, 11.016], [1.182, 8.972, 9.636], [0.354, 2.66, 12.454], [1.893, 10.075, 10.54], [1.97, 3.37, 10.397], [7.521, 2.229, 9.273], [4.598, 0.019, 7.467], [3.506, 0.895, 5.166], [0.924, 6.164, 6.84], [7.426, 4.479, 6.222], [9.435, 8.549, 8.539], [0.684, 7.206, 13.146], [6.291, 0.508, 10.777], [1.912, 10.171, 6.771], [0.801, 6.593, 8.409], [9.848, 1.529, 6.173], [10.331, 5.096, 11.851], [7.863, 8.4, 12.891], [3.828, 8.836, 5.605], [8.241, 1.859, 11.78], [4.62, 3.964, 6.278], [6.085, 2.954, 12.976], [3.273, 5.621, 11.132], [0.14, 7.808, 9.286], [3.237, 8.404, 8.123], [2.854, 1.754, 12.349], [3.592, 7.816, 13.78], [9.394, 8.54, 15.725], [1.593, 2.201, 11.493], [7.57, 10.186, 7.422], [8.532, 3.945, 13.318], [2.565, 8.672, 6.649], [8.959, -0.075, 17.662], [9.697, 3.078, 6.58], [7.471, 3.204, 12.256], [7.143, 8.629, 11.478], [3.401, 9.243, 13.012], [2.15, 1.126, 6.049], [9.974, 0.565, 7.486], [9.91, 5.659, 6.456], [6.497, 2.114, 6.809], [3.228, 4.323, 10.027], [7.138, 0.727, 6.239], [7.729, 1.142, 10.429], [8.919, 4.444, 6.928], [8.658, 4.427, 8.546], [4.135, 9.626, 8.752], [7.382, 3.836, 9.351], [5.316, 8.919, 9.605], [10.185, 3.99, 13.023], [6.092, 4.233, 8.424], [1.01, 0.905, 10.694], [2.488, 2.455, 6.945], [8.942, 10.105, 8.304], [6.124, 3.7, 6.881], [1.508, 7.546, 6.166], [8.492, 1.073, 5.394], [7.404, 4.196, 10.929], [8.753, 0.068, 9.84], [10.017, 7.304, 10.667], [3.309, 4.565, 8.41], [6.03, 0.002, 5.293], [0.724, 1.404, 5.316], [4.627, 3.754, 10.718], [3.849, 2.537, 21.78], [5.599, 3.654, 22.061], [0.352, 5.064, 21.579], [5.592, 5.025, 23.53], [1.918, 6.415, 19.582], [7.504, 2.937, 19.173], [7.397, 6.289, 17.483], [7.352, 1.071, 23.17], [7.35, -0.186, 21.588], [5.553, 9.771, 19.914], [2.098, 10.275, 23.542], [2.102, 2.669, 18.162], [7.346, 7.788, 21.771], [8.646, 1.292, 19.715], [2.085, 9.094, 19.927], [9.123, 0.994, 15.154], [2.387, 8.06, 18.252], [4.415, 1.001, 19.86], [10.646, 5.212, 19.437], [5.187, 1.834, 16.747], [3.837, 5.065, 21.579], [4.301, 5.224, 16.447], [9.103, 3.653, 22.064], [9.096, 5.027, 23.531], [2.009, 3.925, 19.915], [9.287, 6.373, 18.44], [9.104, 10.275, 23.54], [5.6, 10.276, 23.544], [5.597, 8.906, 22.071], [3.51, 5.272, 19.539], [3.846, -0.187, 21.587], [3.717, 1.076, 17.976], [0.352, 2.538, 21.782], [3.843, 6.316, 23.164], [2.1, 3.655, 22.067], [9.676, 8.423, 17.679], [0.351, -0.185, 21.583], [0.345, 7.789, 21.774], [5.603, 2.218, 23.59], [2.092, 7.468, 23.594], [8.352, 2.76, 17.293], [6.649, 4.733, 18.374], [6.324, 1.23, 18.384], [3.851, 1.068, 23.17], [5.66, 0.433, 15.577], [9.28, 9.08, 19.822], [7.49, 8.284, 17.973], [2.102, 2.217, 23.598], [5.597, 7.465, 23.592], [5.244, 3.581, 15.711], [5.478, 2.856, 20.036], [7.344, 6.318, 23.16], [3.123, 1.93, 15.829], [7.342, 5.064, 21.575], [2.287, 0.063, 16.067], [9.097, 8.906, 22.067], [0.351, 1.066, 23.171], [0.606, 1.576, 17.268], [8.966, 9.553, 13.144], [7.516, 10.127, 19.284], [7.353, 2.539, 21.777], [9.093, 7.468, 23.591], [3.456, 9.006, 16.725], [0.706, 4.239, 17.761], [2.095, 8.906, 22.068], [3.845, 7.788, 21.78], [4.048, 6.582, 18.122], [0.852, 7.187, 17.292], [2.096, 5.026, 23.541], [9.101, 2.218, 23.597], [9.172, 3.922, 19.938], [0.345, 6.32, 23.164], [0.39, 0.218, 19.502], [4.211, 2.22, 13.811], [5.115, 8.842, 15.283], [6.832, 8.11, 14.096], [0.946, 10.141, 14.723], [2.615, 5.669, 15.623], [1.02, 9.604, 17.657], [5.832, 6.5, 15.964], [3.696, 3.957, 17.96], [2.372, 6.029, 13.531], [2.198, 9.371, 11.974], [8.492, 5.735, 15.912], [0.174, 5.519, 16.149], [7.107, 5.851, 14.174], [9.343, 1.432, 16.829], [3.532, 10.264, 14.29], [9.739, 9.894, 14.675], [0.485, 4.554, 14.295], [8.6, 6.907, 12.811], [5.725, 5.727, 12.569], [2.188, 1.448, 19.745]]}, "run_times": ["melt and quench of 2 cells with the learned potential PET-MAD, 64 runs (165 atoms): 2,014 to 6,081 s each on 4 vCPUs (AMD EPYC, Intel Xeon).", "r²SCAN relaxation, 128 runs (165 atoms): 111 to 1,196 s each on 16 vCPUs (AMD EPYC, Intel Xeon).", "HSE06 single point, 4 runs (165 atoms): 721 to 975 s each on 16 vCPUs (AMD EPYC, Intel Xeon)."]}